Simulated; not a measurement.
{"what": "The least recoil energy that knocks H₂S off a surface, as in sputtering and in the ion step of plasma atomic layer etching", "surface": "a monolayer of MoS₂, then modified (added H: 12 in the cell, or 8.6 per nm²)", "kick": "It's given to the group H₂S, led by its S, along the outward normal. All its atoms get the same velocity, whereas a real collision usually hits one. Of a recoil of the S alone, only 94% would be the motion of the group as a whole, so its threshold could be quite different.", "series": "Other records change the material, its ending, the modifier, its coverage, the kicked atoms or the angle.", "method": "Born–Oppenheimer molecular dynamics in plane-wave PAW DFT, with r²SCAN in VASP, a cutoff of 400 eV and no dipole correction. It has Γ alone, Gaussian smearing of 0.08 eV, whose free energy it follows, and the PAW files H, Mo and S.", "search": "The kicked atoms are given one common velocity, and the rest start still, at 0 K. Velocity Verlet moves them on VASP's forces, with no thermostat and a time step that keeps each move under about 0.1 Å. As bonds stretch, the electrons are solved again from spin-polarised starts, and a lower state is taken. A trial near the threshold then goes back to about where that state became the lower. The energy that it still gains is added to the outward motion of the kicked atoms and their ligands. A trial ends once the leading atom has turned back, or has come clear, with whatever it carries, by 2.5 Å more than the covalent radii's sum and at least 4 Å, or by 0.8 Å less once it's over the whole slab and pulled by under 0.2 eV/Å. One that does neither in 1.6 ps or 700 steps, or that nears the slab's next image, counts as not leaving. One that is clear counts as leaving if it has energy to spare. That is its kinetic energy along the normal, less the binding that remains and the numerical drift of the total energy, of which a hot molecule, or one with atoms that weren't kicked, is charged only its rise's share. The binding comes from the slab and the fragment calculated apart, each neutral and as it stands. Kicks are tried until one that takes it off and one that doesn't lie within 6%. That assumes that a stronger kick never does less, which can fail where the atom runs into others or can take them with it. Where that seemed likely, a weaker kick was tried too.", "limits": "This is one site and one direction, and counts only the first flight. What leaves is taken to be neutral, and the electrons stay in their lowest state that was found. Their total spin is free to change, which a real flight may be too quick for, and would then cost more. There are no vibrations, which would spread the threshold, and no spin–orbit coupling, which would lower it for a heavy open-shell atom. It isn't the ion energy at which sputtering begins, since an ion passes on only part of its energy, and that has to be turned outwards.", "check_against_measurements": "Three thresholds in r²SCAN were checked against electron-beam damage. A threshold's largest part is the energy to free an atom, which was checked by 24 elements' cohesive energies, without zero-point or spin–orbit terms. In r²SCAN those are a mean of 0.36 eV (6%) off, and the differences between elements 0.51 eV (25%), of which 94% have the right sign. The three thresholds meet the marks that were set beforehand, and those differences miss theirs, of 20%. Neither check has a surface of this sort, so it's unchecked.", "slab": "Mo₁₆H₁₂S₃₂, over 140 Å². The sheet has the bulk crystal's lattice, and hangs free. The modified layer is the lowest, in r²SCAN+rVV10 in our DFT code, of those that learned potentials proposed after 21,226 trial structures. A plasma leaves a layer that is less ordered, and often thicker. Its lattice is r²SCAN+rVV10's, from our DFT code. Its free atoms were relaxed in r²SCAN in VASP, to a largest force of 0.03 eV/Å.", "threshold_in_r²SCAN": {"no_threshold": "Every kick that was tried took the S off, down to 0.1942 eV, where the search stops, so the threshold is lower still."}, "the_kicked_atoms": {"about": "In r²SCAN, before the kick. Bonds are judged by distance, up to 1.25 times the covalent radii's sum, but none is counted between a compound's cations, and only one for an H on a non-metal. Bader's charges scatter by about 0.1 e between like atoms.", "kicked_mass_Da": 34.1, "depth_of_the_S_under_the_highest_atom_Å": 0.66, "bonds_to_the_rest_Å": {"S–Mo": [2.76]}, "bonds_within_the_group_Å": {"S–H": [1.34, 1.41]}, "Bader_charges_e": {"the_kicked_S": -0.1, "the_whole_group": 0.09, "mean_of_the_atoms_that_hold_it": {"Mo": 1.04}}, "the_slab's_gap_on_these_k_points_eV": 0.41}, "frozen_removal_energy": {"about": "The energy to take the kicked atoms far away with every atom frozen, theirs and the slab's, as single points on the r²SCAN structure. The slab and the free atoms are each neutral, and each the lowest that a few starting spins led to. The other methods start from r²SCAN's electronic states, and only rVV10 has long-range dispersion. Nothing relaxes, so it's more than a desorption energy.", "eV": {"r²SCAN": 0.43, "r²SCAN+rVV10": 0.68, "PBEsol": 0.76, "RPBE": -0.21, "HSE06": 0.39}, "the_methods": "disagree on its sign", "spread_eV": 0.97, "spread_%_of_r²SCAN's": 225.7, "moments_in_r²SCAN_μB": {"free H₂S": 0, "the slab that is left": 0.0}}, "trials_in_r²SCAN": [{"kick_eV": 0.1942, "outcome": "H₂S leaves", "after_fs": 331, "steps_calculated": 151, "highest_rise_of_the_group's_centre_Å": 3.47, "kinetic_energy_along_the_normal_eV": 0.31, "binding_that_remains_eV": 0.06, "spare_eV": 0.25, "drift_of_the_total_energy_%_of_the_kick": -0.6}, {"kick_eV": 0.3237, "outcome": "H₂S leaves", "after_fs": 267, "steps_calculated": 122, "highest_rise_of_the_group's_centre_Å": 3.38, "kinetic_energy_along_the_normal_eV": 0.37, "binding_that_remains_eV": 0.07, "spare_eV": 0.3, "drift_of_the_total_energy_%_of_the_kick": 1.7}, {"kick_eV": 0.5395, "outcome": "H₂S leaves", "after_fs": 225, "steps_calculated": 103, "highest_rise_of_the_group's_centre_Å": 3.61, "kinetic_energy_along_the_normal_eV": 0.5, "binding_that_remains_eV": 0.06, "spare_eV": 0.43, "gained_by_changes_of_spin_state_eV": 0.01, "drift_of_the_total_energy_%_of_the_kick": 1.2}, {"kick_eV": 0.8992, "outcome": "H₂S leaves", "after_fs": 190, "steps_calculated": 87, "highest_rise_of_the_group's_centre_Å": 3.95, "kinetic_energy_along_the_normal_eV": 0.74, "binding_that_remains_eV": 0.04, "spare_eV": 0.69, "gained_by_changes_of_spin_state_eV": 0.01, "drift_of_the_total_energy_%_of_the_kick": 1.1}], "the_slowest_flight_that_left": {"about": "In r²SCAN, after the kick of 0.1942 eV. The rise, the kinetic energy and the pull are along the normal, for the centre of mass of the kicked atoms with any ligands that hung on them, less any that have broken away. Their moment is that within the PAW spheres, which hold only part of it.", "columns": ["fs", "rise_Å", "kinetic_energy_eV", "the_cell's_potential_energy_eV", "pull_back_eV_per_Å", "moment_μB"], "rows": [[57.99, 0.51, 0.09, 0.08, 0.14, 0.0], [130.59, 1.01, 0.1, -0.09, -0.16, 0.0], [185.59, 1.52, 0.23, -0.26, -0.27, 0.0], [225.19, 2.01, 0.33, -0.39, -0.12, 0.0], [260.39, 2.5, 0.35, -0.4, 0.02, 0.0], [297.79, 3.02, 0.33, -0.37, 0.05, 0.0]], "hardest_pull_eV_per_Å": 0.26, "at_a_rise_of_Å": 0.23, "as_H₂S_comes_clear": {"angle_from_the_normal_deg": 26, "kinetic_energy_of_its_sideways_motion_eV": 0.07, "kinetic_energy_of_its_rotation_and_vibration_eV": 0.01, "kinetic_energy_of_the_slab_eV": 0.14, "largest_move_of_an_atom_of_the_slab_Å": 1.49}}, "tests_of_the_method": {"The frozen removal energy in r²SCAN on a shifted 2×2 mesh": {"eV": 0.52, "difference_eV": 0.09, "difference_%": 22.0}}, "structure": {"about": "In Å, with atoms counted from 0.", "cell": [[12.693, 0.0, 0.0], [-6.346, 10.992, 0.0], [0.0, 0.0, 19.0]], "symbols": ["S", "S", "S", "S", "S", "S", "S", "S", "S", "S", "S", "S", "S", "S", "S", "S", "Mo", "Mo", "Mo", "Mo", "S", "S", "S", "S", "H", "Mo", "Mo", "Mo", "Mo", "S", "S", "S", "S", "H", "H", "Mo", "Mo", "Mo", "Mo", "S", "S", "S", "S", "Mo", "Mo", "Mo", "Mo", "S", "S", "S", "S", "H", "H", "H", "H", "H", "H", "H", "H", "H"], "positions": [[1.575, 0.912, 1.854], [0.013, 3.655, 1.914], [-1.61, 6.439, 2.039], [-3.05, 9.163, 2.139], [4.823, 0.848, 2.097], [3.241, 3.643, 1.91], [1.571, 6.422, 1.926], [-0.09, 9.209, 2.107], [7.824, 0.97, 2.083], [6.44, 3.635, 2.098], [4.725, 6.436, 1.855], [3.115, 9.182, 1.921], [11.07, 0.935, 1.912], [9.458, 3.704, 2.071], [8.002, 6.308, 2.103], [6.353, 9.162, 1.884], [0.013, 1.812, 3.465], [-1.524, 4.555, 3.524], [-3.161, 7.29, 3.723], [-4.747, 10.159, 3.457], [1.576, 0.911, 5.082], [0.089, 3.623, 5.037], [-1.465, 6.305, 5.117], [-1.845, 10.493, 6.403], [-3.326, 9.95, 4.562], [1.626, 4.564, 3.451], [0.032, 7.289, 3.553], [-1.657, 10.159, 3.804], [-3.223, 12.73, 3.445], [3.253, 3.629, 4.954], [1.649, 6.352, 5.057], [0.104, 9.075, 5.119], [-0.79, 13.338, 6.372], [0.04, 14.47, 6.54], [-1.811, 11.985, 4.45], [3.169, 7.338, 3.475], [1.594, 10.07, 3.553], [-0.108, 12.881, 3.736], [-1.519, 15.69, 3.455], [4.719, 6.468, 5.104], [3.212, 9.155, 5.052], [1.637, 11.884, 5.103], [1.283, 15.926, 6.386], [4.74, 10.081, 3.446], [3.189, 12.805, 3.536], [1.522, 15.592, 3.814], [-0.086, 18.273, 3.429], [6.3, 9.173, 5.006], [4.8, 11.869, 5.041], [3.315, 14.568, 5.109], [2.569, 18.951, 6.158], [3.52, 20.05, 6.476], [0.093, 12.566, 7.028], [-6.214, 5.6, 4.253], [0.232, 16.767, 6.522], [-0.011, 14.637, 4.439], [-2.949, 11.256, 6.574], [-4.736, 8.195, 3.881], [-4.273, 6.236, 4.602], [3.187, 18.035, 6.92]], "held_atoms": [], "kicked_atoms": [32, 33, 52], "direction_of_the_kick": [0, 0, 1], "moves_of_over_0.2_Å_by_the_end_of_the_trial_at_0.1942_eV": {"S 4": [-0.04, -0.03, -0.21], "S 9": [0.04, 0.11, -0.19], "S 23": [0.29, 0.66, 0.05], "S 32": [-0.98, 0.89, 3.48], "H 33": [-0.61, -0.35, 2.74], "H 34": [0.17, 0.29, -0.15], "Mo 37": [0.01, 0.03, -0.33], "S 41": [-0.22, 0.13, -0.08], "S 42": [-0.36, -0.62, -0.1], "S 50": [0.32, 0.2, -0.11], "H 51": [0.63, 0.96, 0.39], "H 52": [-1.57, 0.72, 3.73], "H 53": [0.47, 0.4, 0.34], "H 54": [-0.65, -1.32, -0.19], "H 55": [-0.16, 0.03, -0.13], "H 56": [0.3, 0.66, 0.05], "H 58": [0.22, -0.14, 0.13]}}, "run_times": ["r²SCAN relaxation in VASP (60 atoms): 829 s on 16 vCPUs (AMD EPYC).", "single point in VASP (r²SCAN), 8 runs (57 to 60 atoms): 117 to 1,088 s each on 16 vCPUs (AMD EPYC, Intel Xeon).", "single points of a free atom or molecule in VASP, in several spin states (r²SCAN), 5 runs (3 atoms): 38 to 248 s each on 16 vCPUs (AMD EPYC, Intel Xeon).", "a leg of a r²SCAN trajectory in VASP, 9 runs (60 atoms): 704 to 5,015 s each on 16 vCPUs (AMD EPYC, Intel Xeon).", "single points in VASP (r²SCAN, r²SCAN+rVV10, PBEsol, RPBE), 2 runs (57 to 60 atoms): 124 to 207 s each on 16 vCPUs (AMD EPYC, Intel Xeon).", "single points of a free atom or molecule in VASP, in several spin states (r²SCAN, r²SCAN+rVV10, PBEsol, RPBE) (3 atoms): 66 s on 16 vCPUs (AMD EPYC).", "r²SCAN single point in VASP, with Bader's charges by critic2 (60 atoms): 189 s on 16 vCPUs (AMD EPYC).", "single points in VASP (r²SCAN, HSE06), 2 runs (57 to 60 atoms): 350 to 561 s each on 16 vCPUs (AMD EPYC, Intel Xeon).", "single points of a free atom or molecule in VASP, in several spin states (r²SCAN, HSE06) (3 atoms): 76 s on 16 vCPUs (Intel Xeon)."]}